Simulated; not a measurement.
{"formula": "BaMg8Al4", "space_group": "I4/mmm", "property": "optical response and colour of a metal", "method": {"name": "r²SCAN", "program": "dft", "known_error": "In our tests on 21 metals, its reflectance near 633 nm missed the measured one by 4 percentage points in the median, but by 19 to 28 in copper, TiN and AuAl₂, and in an earlier test by 38 in VN."}, "notes": ["The spectrum is that of independent particles, without local fields or spin–orbit coupling. The free electrons' damping isn't calculated, but taken as 0.1 eV. The transitions between bands are smeared by 0.1 eV, and their lifetimes, which would smooth peaks and dips, are left out.", "A reflectance is a flat surface's at normal incidence, and the colour is that of its mirror reflection in daylight. They and ε are means over polarisations. The film is free-standing and has that mean ε, and the sunlight is AM1.5G. The sphere is far smaller than the wavelength, and a value for a range is a mean over photon energy.", "The lowest plasmon is taken as the first energy at which ε₁ rises through zero with an ε₂ under 2, or under 5 if that zero is sharp. The strongest peak of energy loss can lie far higher. Over 8 eV ε₁ often grazes zero, so the plasmon can be many eV wide, and another zero could have counted. Its energy hasn't been tested against measurement."], "structure": {"cell": {"a": 10.077, "c": 5.735}, "sites": [["Ba", "2a", 0, 0, 0], ["Mg", "8i", 0.3532, 0, 0], ["Mg", "8j", 0.2781, 0.5, 0], ["Al", "8f", 0.25, 0.25, 0.25]], "relaxed_in": "r²SCAN", "starting_structure": "a calculated one from the Alexandria database"}, "values": {"unscreened_plasma_energy_of_free_electrons_eV": 4.86, "least_unscreened_plasma_energy_over_polarisations_eV": 3.95, "polarisation_of_plasmon_and_onset": "along c", "lowest_plasmon_eV": 11.55, "interband_onset_eV": null, "reflectance_percent": {"450 nm": 77, "550 nm": 77, "633 nm": 77, "650 nm": 77}, "permittivity_at_633_nm": {"ε1": -23, "ε2": 24}, "interband_ε2": {"0.5 eV": 100, "0.75 eV": 78, "1 eV": 60, "1.25 eV": 49, "1.5 eV": 40, "2 eV": 23, "3 eV": 7.8, "5 eV": 1.9}, "plasmonic_quality_−ε1/ε2_at_633_nm": 0.95, "colour_CIELAB": {"L*": 91, "a*": -1, "b*": 0, "C*": 1}, "sunlight_absorbed_by_an_opaque_piece_percent": 23, "daylight_through_a_10_nm_film_percent": 17, "width_of_hyperbolic_range_eV": 0.0, "absorption_of_a_small_sphere_in_water_um2_per_um3": {"400 to 700 nm": 9.3, "700 to 1350 nm": 2.5}, "mean_interband_ε2_from_800_to_2500_nm": 62}, "ground_state": {"method": "r²SCAN", "program": "dft", "energy_above_hull_meV_per_atom": 15, "magnetic_order": "none"}, "notes_on_the_results": {"notes": ["The free electrons' plasma energy is 4.86 eV (3.9 across c and 6.3 along c). The plasmon is given for light polarised along c, where the crystal conducts best. With the transitions between bands, the lowest plasmon lies at 11.55 eV, where that polarisation's ε₁ rises through zero and ε₂, with the free electrons' part, is 0.10.", "For light polarised along c, the ε₂ of the transitions between bands is already over 1 at 0.3 eV, the lowest energy that is looked at, so no onset is given. A clear window, in which it stays under 1 just above the plasmon, is looked for only where the plasmon lies under 5 eV.", "At 633 nm, depending on the polarisation, it reflects 74% across c and 82% along c, a contrast of 8 points.", "The absorption of a small sphere of it in water has no strong, clear peak between 0.5 and 5 eV, but rises to 180 μm² per μm³ by 5 eV. The sphere's plasmon needs ε₁ near −3.5 and a small ε₂."]}, "run_times": {"this_property": ["r²SCAN single point with independent-particle optics (13 atoms, 256 k-points, 87 empty bands, k·p interpolation between the k-points): 20 min on 4 vCPUs (AMD EPYC)."]}}